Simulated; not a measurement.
{"formula": "Ba2Sc2Bi2As", "space_group": "I4/mmm", "property": "Bader charges", "method": {"name": "r²SCAN+rVV10, with Bader's analysis of the density", "program": "our DFT code", "known_error": "In our tests on over 100 crystals, our DFT code's and VASP's mean charges of an element differed by 0.01 e in the median, and by about 0.3 e at most, in perchlorates, where our DFT code's match a calculation with all the electrons."}, "notes": ["A Bader charge is not an oxidation state: in a salt it's usually smaller, and in an alloy it also counts how the atoms share the space.", "Our own script averages the atoms' charges, and gives any maximum of the density on a bond between two like atoms of a non-metal or metalloid to those atoms.", "Electrons between the atoms, as in an electride, count as an atom's unless the density has a maximum there.", "The values leave out spin–orbit coupling."], "values": {"mean_charges_e": {"Ba": 1.21, "Sc": 1.54, "Bi": -1.77, "As": -1.94}, "mean_basin_volumes_Å3": {"Ba": 32.8, "Sc": 13.1, "Bi": 54.5, "As": 30.6}}, "structure": {"cell": {"a": 5.085, "c": 17.889}, "sites": [["Ba", "4e", 0, 0, 0.1749], ["Sc", "4c", 0, 0.5, 0], ["Bi", "4e", 0, 0, 0.3825], ["As", "2a", 0, 0, 0]], "relaxed_in": "r²SCAN+rVV10", "starting_structure": "a calculated one from the Alexandria database"}, "ground_state": {"method": "r²SCAN+rVV10", "program": "our DFT code", "energy_above_hull_meV_per_atom": 66, "magnetic_order": "none"}, "run_times": {"this_property": ["Our DFT code, r²SCAN+rVV10 single point with Bader charges (7 atoms, 392 k-points): 29 s on 4 vCPUs (AMD EPYC)."]}}